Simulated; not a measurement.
{"formula": "La6CoIrAu2", "space_group": "P2_1/c", "property": "relaxed structure and formation energy", "method": {"name": "r²SCAN", "program": "dft", "known_error": "On alloys and other crystals with few anions or none in our tests, it missed measured formation enthalpies by 0.05 eV per atom and volumes by 1.5% on average. Its competing phases and elements may have used any of our builds. Put on one zero, their energies agreed within 0.13 meV per atom in nine of ten, but about one magnetic run in fifty ended in another state."}, "notes": ["A learned potential took the relaxation's first steps, and DFT finished it. No distortion of lower symmetry was looked for, except any that an order of spins or orbitals brings, so the crystal may be unstable against one.", "The values with spin–orbit coupling rest on a further run, with no atom moved. All the others leave it out.", "The hull is built from a list of measured and predicted phases of these elements, in the same method. Most of those were relaxed by a learned potential and then loosely by DFT, which in a few left the potential's cell as it was.", "In our tests the cohesive energies of 22 transition metals missed by 0.4 eV per atom on average, and a compound carries its elements' errors in proportion.", "The states at the Fermi level are averaged over about 0.1 eV.", "A label such as La1 counts that element's sites, in the structure's order.", "The formation energy is relative to double hcp La, ferromagnetic fcc Co (lower in r²SCAN than its usual form), fcc Ir and fcc Au.", "Our list of phases has no other structure of this formula, so none was compared.", "r²SCAN puts the magnetic metals Cr, Fe and Co too low in energy beside many of their compounds, so one that has been made can seem unstable, most of all where that element is among its competing phases. In our tests, the formation energies of CoSb, Co₂P, Zr₂Co, HfCo₂, FeGe, FeSi and Cr₃Si lay about 0.1 to 0.2 eV per atom above measured ones, but those of Pt's alloys with Cr or Fe (CrPt₃, FePt, FePt₃ and Fe₃Pt) lay about as far below."], "structure": {"cell": {"a": 7.136, "b": 7.762, "c": 12.814, "beta": 122.41}, "sites": [["La", "4e", 0.1147, 0.1915, 0.4342], ["La", "4e", 0.2422, 0.6783, 0.4347], ["La", "4e", 0.3851, 0.0327, 0.2496], ["Co", "2a", 0, 0, 0], ["Ir", "2d", 0.5, 0, 0.5], ["Au", "4e", 0.1966, 0.1023, 0.7433]], "relaxed_in": "r²SCAN", "before_relaxation": {"source": "a calculated one from the Alexandria database", "space_group": "P2_1/c", "cell": {"a": 7.115, "b": 7.846, "c": 12.838, "beta": 122.81}, "sites": [["La", "4e", 0.1104, 0.1888, 0.4344], ["La", "4e", 0.2506, 0.6789, 0.4358], ["La", "4e", 0.3825, 0.0302, 0.2473], ["Co", "2a", 0, 0, 0], ["Ir", "2d", 0.5, 0, 0.5], ["Au", "4e", 0.1959, 0.1068, 0.7455]]}}, "values": {"formation_energy_eV_per_atom": -0.547, "energy_above_hull_meV_per_atom": 65, "cohesive_energy_eV_per_atom": 4.77, "band_gap_eV": 0.0, "states_at_fermi_level_per_eV_per_atom": 0.99, "unenhanced_sommerfeld_coefficient_mJ_per_K2_per_mol_of_atoms": 2.33, "density_g_per_cm3": 8.19, "volume_Å3_per_atom": 29.96, "magnetic_order": "none", "formation_energy_with_spin_orbit_eV_per_atom": -0.55, "band_gap_with_spin_orbit_eV": 0.0, "states_at_fermi_level_with_spin_orbit_per_eV_per_atom": 0.97, "dimensions_of_bonding": 3, "is_polar": false, "nearest_neighbours_Å": {"La–Co": 2.67, "La–Ir": 2.83, "La–Au": 3.12}, "neighbours": {"La1": "1 Co at 2.80 Å, 1 Ir at 2.83 Å, 3 Au (1 at 3.15, 1 at 3.23 and 1 at 3.75 Å) and 10 La at 3.86 to 4.16 Å", "La2": "1 Co at 2.67 Å, 1 Ir at 2.94 Å, 3 Au (1 at 3.16, 1 at 3.20 and 1 at 3.96 Å) and 10 La at 3.86 to 4.17 Å", "La3": "1 Ir at 2.87 Å, 1 Co at 2.90 Å, 2 Au at 3.12 Å and 10 La at 3.94 to 4.21 Å", "Co": "6 La (2 at 2.67, 2 at 2.80 and 2 at 2.90 Å) [octahedron]", "Ir": "6 La (2 at 2.83, 2 at 2.87 and 2 at 2.94 Å) [octahedron]", "Au": "8 La (6 at 3.12 to 3.23 and 2 at 3.75 to 3.96 Å)"}, "lowest_mixture_of_other_formulas": [{"formula": "La5IrAu2", "space_group": "Pnma", "share_of_atoms": 0.8, "formation_energy_eV_per_atom": -0.747, "structure_is_by_analogy": true}, {"formula": "LaCo", "space_group": "P6_3/mmc", "share_of_atoms": 0.2, "formation_energy_eV_per_atom": -0.07, "structure_is_from": "our own calculations"}], "energy_above_that_mixture_meV_per_atom": 65}, "notes_on_the_results": {"notes": ["No lower state came from starting with parallel or opposed spins."]}, "run_times": {"relaxation_and_ground_state": ["The learned potential PET-OMat, first guess at the structure, which DFT may not use (20 atoms): 8 s on 4 vCPUs (Intel Xeon).", "r²SCAN single point, 23 runs (20 atoms): from 11 s (60 k-points, light settings) to 1.9 min (60 k-points, spin-polarised, light settings) on 16 vCPUs, summing to 21 min.", "r²SCAN relaxation (20 atoms, 72 k-points, 5 steps): 31 s on 16 vCPUs (AMD EPYC).", "r²SCAN single point with band energies (20 atoms, 72 k-points, bands at 140 k-points): 53 s on 16 vCPUs (AMD EPYC).", "r²SCAN single point with density of states (20 atoms, 36 k-points, 288-point k-mesh for the density of states): 51 s on 16 vCPUs (Intel Xeon).", "r²SCAN+SOC single point with density of states (20 atoms, 36 k-points, 288-point k-mesh for the density of states): 1.8 min on 16 vCPUs (AMD EPYC).", "Together these used 6.6 vCPU-hours."]}}